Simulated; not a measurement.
{"formula": "GaBi2", "space_group": "P6/mmm", "property": "electric field gradients and quadrupole couplings", "method": {"name": "r²SCAN+rVV10", "program": "dft", "known_error": "In our tests on 74 crystals, 83 quadrupole couplings of various elements lay typically 10% from the measured ones, and within 25% four times in five, though small ones can be far off."}, "notes": ["The gradients are for atoms at rest. Vzz is the tensor's principal value of largest size. A coupling is the size of eQVzz/h, for the isotope's tabulated quadrupole moment Q (Stone, IAEA, INDC(NDS)-0833, 2021, and for Bi arXiv:2503.19488). The gradients are calculated with harder PAW data than usual, which can change the gradients at elements other than Bi by about a tenth.", "Spin–orbit coupling is left out, which can move the gradients at and beside Bi. In our tests it moved some heavy elements' by next to nothing, and Bi's in Bi₂Se₃ by over half."], "caution": "Some of these results are doubtful; see the notes after them.", "values": {"sites": {"Ga": {"Vzz_1e21_V_per_m2": -1.54, "asymmetry": 0.0, "isotope": "69Ga", "quadrupole_coupling_size_MHz": 6.37, "highest_NQR_line_MHz": 3.19}, "Bi": {"Vzz_1e21_V_per_m2": -8.49, "asymmetry": 0.0, "Vzz_axis": "along c (towards a neighbouring Bi)", "isotope": "209Bi", "quadrupole_coupling_size_MHz": 86.6, "highest_NQR_line_MHz": 14.4}}}, "structure": {"cell": {"a": 5.534, "c": 3.261}, "sites": [["Ga", "1a", 0, 0, 0], ["Bi", "2d", "1/3", "2/3", 0.5]], "relaxed_in": "r²SCAN+rVV10", "starting_structure": "a calculated one from the Alexandria database"}, "ground_state": {"method": "r²SCAN+rVV10", "program": "dft", "energy_above_hull_meV_per_atom": 216, "magnetic_order": "none"}, "notes_on_the_results": {"notes": ["By Löwdin's projections, Bi's p orbital along the axis of Vzz holds 1.03 electrons, and the two across it 0.98 each on average. These counts move charge from anions to cations, so they compare only between sites with like neighbours, and to about 0.03 electron. In our tests an imbalance of under 0.2 electron followed the gradient poorly.", "At Ga, a coarser mesh of k-points may change the gradient by up to a quarter, or by 0.04 × 10²¹ V/m² where it is small."]}, "run_times": {"this_property": ["r²SCAN+rVV10 single point with electric field gradients (3 atoms, 13,600 k-points, 800 eV cutoff): 31 s on 16 vCPUs (Intel Xeon).", "r²SCAN+rVV10 single point with electric field gradients (3 atoms, 5,625 k-points, 800 eV cutoff): 32 s on 4 vCPUs (AMD EPYC).", "r²SCAN+rVV10 single point (3 atoms, 3,024 k-points): 9 s on 4 vCPUs (AMD EPYC).", "Together these used 11 vCPU-minutes."]}}